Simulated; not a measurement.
{"formula": "LaCo2", "space_group": "R3m", "property": "magnetic moments under pressure", "method": {"name": "r²SCAN, from cells of slightly less and more volume with the shape and atoms relaxed, at 0 K", "program": "dft", "known_error": "In our tests of r²SCAN on three strongly magnetic metals, the net moment's fall with pressure was within 12% of the measured one in two of them, but three times too small in YFe₂, and in 29 crystals whose d ln m/d ln V was 1 or more, another meta-GGA found no magnetic order in half, and typically differed by a factor of two in the rest."}, "notes": ["The remaining notes are on the crystal's structure and ground state.", "r²SCAN puts the magnetic metals Cr, Fe and Co too low in energy beside many of their compounds, so one that has been made can seem unstable, most of all where that element is among its competing phases.", "r²SCAN can give a metal moments that are too large, or that the real one lacks, and can choose the wrong order."], "caution": "The crystal's structure or ground state is in some doubt; see the notes after the results.", "values": {"log_moment_slope_with_log_volume": 2.04, "hydrostatic_bulk_modulus_GPa": 75.1}, "structure": {"cell": {"a": 4.973, "c": 14.08}, "sites": [["La", "3a", 0, 0, 0], ["La", "3a", 0, 0, 0.2406], ["Co", "3a", 0, 0, 0.6144], ["Co", "9b", 0.1675, 0.8325, 0.4526]], "relaxed_in": "r²SCAN", "starting_structure": "a calculated one from the Alexandria database"}, "ground_state": {"method": "r²SCAN", "program": "dft", "energy_above_hull_meV_per_atom": 117, "magnetic_order": "antiferromagnetic"}, "notes_on_the_results": {"notes": ["With 2% less and more volume (steps of 0.02 in ln V), and the shape and atoms relaxed, in the same magnetic order, the pressure changes by +1.59 and −1.42 GPa, which is a bulk modulus of 75.1 GPa. Each 1% of volume changes a by 0.27% and c by 0.47%.", "The integral of the spin density's size, which is 1.20 μB per atom, changes by −4.35% when squeezed and by +3.83% when stretched, so d ln m/d ln V is 2.04.", "The remaining notes are on the crystal's structure and ground state.", "The crystal's relaxation began in space group Fd-3m with 6 atoms in the primitive cell, and didn't keep that symmetry.", "Another structure of this formula, one from Alexandria in space group P6/mmm, lies 64 meV per atom below the crystal.", "Against the structure on which the magnetic orders were first compared, the lowest one's relaxation strains the crystal by up to 10.3% and shifts atoms by up to 0.08 Å."]}, "run_times": {"this_property": ["r²SCAN relaxation in a fixed cell, 5 runs (12 atoms, 500 k-points, spin-polarised): from 33 s to 65 s (both of those: 3 steps) on 16 vCPUs, summing to 4.1 min."]}}